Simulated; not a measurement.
{"formula": "Au2Bi", "space_group": "Fd-3m", "property": "Seebeck coefficient against doping and temperature", "of": {"carriers": "holes"}, "method": {"name": "Boltzmann equation at a constant relaxation time, on HSE06's bands with spin–orbit coupling, as our own script fitted them to its levels and r²SCAN's", "program": "The DFT code and BoltzTraP2 26.3.1", "known_error": "In our tests on five undoped semimetals at 300 K, it had the wrong sign in two, and missed the measured coefficients by 8 to 79 μV/K, while it gave another, Fe₂VAl, a false gap of about 1 eV. In later tests with the DFT code on ScAs and WSi₂, whose bands overlap by over 1 eV, it had the right signs, and missed their small coefficients by up to 7 μV/K. Our only test on a doped crystal whose bands overlap by over 0.1 eV in r²SCAN was Cu₃SbSe₄, which is really a semiconductor, and there it missed measured coefficients by up to 370 μV/K."}, "notes": ["Each mass is that of one parabolic band with as many holes and the same conductivity or Seebeck coefficient. Those are of the holes alone, and count the undoped crystal's own among them.", "While one sign of carrier conducts, the coefficient depends on how the relaxation time changes with energy, and not on its length. The second set of values has scattering in proportion to the density of states, which in doped crystals missed measurements by more, nearly always falling short, and sometimes had the wrong sign. Among undoped semimetals it had the measured sign in CoSi, NbP, NbAs, TaAs and ScAs, but on r²SCAN's bands not in Fe₂VAl.", "Doping only moves the Fermi level in the static crystal's bands, which is crude at 10²¹ per cm³. Phonon drag and polarons are left out, and whether the crystal can be so doped or so heated isn't calculated."], "caution": "Some of these results are doubtful; see the notes after them.", "values": {"seebeck_coefficient_microvolt_per_K": null}, "structure": {"origin_choice": 2, "cell": {"a": 8.026}, "sites": [["Au", "16c", 0, 0, 0], ["Bi", "8b", 0.375, 0.375, 0.375]], "relaxed_in": "r²SCAN", "starting_structure": "a measured one from the Crystallography Open Database"}, "ground_state": {"method": "r²SCAN", "program": "dft", "energy_above_hull_meV_per_atom": 27, "magnetic_order": "none"}, "notes_on_the_results": {"notes": ["The interpolation puts a band edge 54 meV beyond every calculated level, which is more than our check allows. So the figures are only a guide, and aren't counted as this crystal's values.", "The bands are r²SCAN's, corrected by a fit to HSE06's own levels at 42 k-points. Near the edges the fit misses a point that is left out of it by about 7 meV, on average.", "The bands have an overlap of 1.78 eV, against an overlap of 1.50 eV in r²SCAN with spin–orbit coupling. A narrow gap or an overlap can change much with the method, and these results with it. HSE06 was made self-consistent on a thin k-mesh, which can widen a narrow gap by about 0.05 eV.", "Within 0.3 eV of their top, the valence bands have maxima at X (3 valleys). Valleys with a barrier of under 15 meV between them count as one.", "BoltzTraP2 interpolated the bands from 609 k-points that symmetry leaves distinct, and misses further points in and around the overlap by about 6 meV.", "If the real crystal has a gap, even HSE06 may leave it too narrow or closed, since the structure was relaxed without one, which can move the bonds that set it.", "The undoped crystal's own electrons and holes change the coefficient by 10 μV/K or more up to 10²¹ per cm³ at 300 K, up to 10²¹ at 600 K and up to 10²¹ at 900 K, and the second set's often at heavier doping and lower temperature too. Those values, of which some even have their sign reversed, hang on the overlap, and on giving electrons and holes the same relaxation time.", "The undoped values hang on the overlap, and the coefficient above all on the assumption that electrons and holes have the same relaxation time.", "No doping that was calculated gives the coefficient the carriers' own sign, so they have no power factor."]}, "run_times": {"this_property": ["r²SCAN+SOC single point with band energies, 8 runs (6 atoms, 432 k-points): from 8 s (bands at 20 k-points) to 22 s (bands at 126 k-points) on 16 vCPUs (AMD EPYC), summing to 2.1 min.", "r²SCAN+SOC single point with band energies (6 atoms, 432 k-points, bands at 4 k-points): 22 s on 4 vCPUs (AMD EPYC).", "Gaussian-process model of a hybrid's correction to the bands, 3 runs: 1 to 2 s each on 4 vCPUs (AMD EPYC), summing to 4 s.", "HSE06+SOC single point with band energies, 2 runs (6 atoms, 3×3×3 k-mesh, light settings): 63 s (bands at 21 k-points) and 2.2 min (bands at 17 k-points) on 16 vCPUs.", "BoltzTraP2, band interpolation and Boltzmann transport (6 atoms, 9 bands, 609 irreducible k-points): 17 s on 4 vCPUs (AMD EPYC).", "BoltzTraP2, band interpolation and search for valleys (6 atoms, 9 bands, 609 irreducible k-points): 15 s on 4 vCPUs (AMD EPYC).", "Together these used 91 vCPU-minutes."]}}